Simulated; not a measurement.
{"formula": "ThPtIn", "space_group": "P-62m", "property": "plasma frequency and Fermi velocity", "method": {"name": "r²SCAN", "program": "The DFT code and BoltzTraP2 26.3.1", "known_error": "In our tests on 28 metals, its plasma frequencies missed the measured ones by 13% in the median and were mostly too high, most of all in the magnets Fe and FeSn, at 1.7 and 2.6 times the measured."}, "notes": ["BoltzTraP2 interpolated the bands from 108 irreducible k-points. The sums over the Fermi surface are at 300 K, without spin–orbit coupling. The plasma frequency is Drude's, unscreened. All electrons are taken to have one mean free path λ, which isn't calculated. Correlations that make electrons heavier are left out."], "structure": {"cell": {"a": 7.6, "c": 4.192}, "sites": [["Th", "3f", 0.413, 0, 0], ["Pt", "1a", 0, 0, 0], ["Pt", "2d", "1/3", "2/3", 0.5], ["In", "3g", 0.7528, 0, 0.5]], "relaxed_in": "r²SCAN", "starting_structure": "a calculated one from the Open Quantum Materials Database"}, "values": {"plasma_frequency_eV": 2.83, "rms_fermi_velocity_1e5_m_per_s": 4.04, "resistivity_times_mean_free_path_1e-16_ohm_m2": 29.2, "lowest_plasma_frequency_eV": 2.22, "highest_plasma_frequency_eV": 3.75, "resistivity_times_mean_free_path_along_best_axis_1e-16_ohm_m2": 17.9, "resistivity_times_mean_free_path_along_worst_axis_1e-16_ohm_m2": 42.7}, "ground_state": {"method": "r²SCAN", "program": "dft", "energy_above_hull_meV_per_atom": 0, "magnetic_order": "none"}, "notes_on_the_results": {"notes": ["The plasma frequency is 2.22 eV in the ab plane and 3.75 along c, with a root mean square of 2.83. On their own k-mesh, these sums have 0.44 states per eV and atom at the Fermi level.", "The resistivity times λ is 42.7 × 10⁻¹⁶ Ω m² in the ab plane and 17.9 along c, with a harmonic mean of 29.2."]}, "run_times": {"this_property": ["r²SCAN single point with band energies (9 atoms, 270 k-points, bands at 42 k-points): 39 s on 4 vCPUs (AMD EPYC).", "r²SCAN single point with band energies, 2 runs (9 atoms, 270 k-points): 17 s (bands at 108 k-points) and 28 s (bands at 320 k-points) on 16 vCPUs (AMD EPYC).", "BoltzTraP2, band interpolation and Boltzmann transport, 2 runs (9 atoms, 6 bands): 3 s (42 irreducible k-points) and 4 s (108 irreducible k-points) on 4 vCPUs (AMD EPYC).", "Together these used 15 vCPU-minutes."]}}